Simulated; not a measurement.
{"series": "On β-ZrF₄(100), a reagent hands one Br to one Zr atom, and leaves with one of the surface's halogen atoms", "what_changes": "the reagent", "about": "These values are gathered from the members' own records, and the series may have further members that aren't given here. A pair of members is compared in the methods that have both. The methods disagree on it if two put it in opposite orders, each by more than any stated margin, and it's otherwise too close to tell if one is within that margin. Signs are counted likewise. A percentage is null where the mean size is within the margin. Agreement between methods doesn't show that they're right.", "quantities": [{"quantity": "the barrier from the lowest earlier minimum on the surface to the saddle, in eV", "methods_and_checks": ["A model of a step in thermal atomic layer etching. Materials and reagents are varied systematically, so this pair needn't be a known or workable etch. A star marks what is bound to the surface. Each gas is the one written molecule, though some would condense or form dimers, as those of Al and Ga do strongly. Plane-wave PAW DFT on slabs in the DFT code, with no zero-point terms. A learned potential proposed the structures, r²SCAN+rVV10 converged them, and any other method is a single point on those. This sort missed our check against the temperatures at which chlorosilanes begin to exchange Cl for F on fluoride powders, which tests only an order. Over 14 cases, the path's highest point over the free reagent in r²SCAN+rVV10 put 16 of 22 like pairs (73%) in the measured order, where the mark was 75% and chance gives 50%. No other reagent or sort of surface was tested. Si(CH₃)₄, which doesn't react, lay above SiCl₄ on 5 of the 5 fluorides that have both values, where the mark was 5 of 6. No single step's measured barrier was found. RPBE has no dispersion term, so can put a state that dispersion binds, as it does a large adsorbed molecule, far too high. The methods' agreement is therefore also counted without it. A search with twice the effort and another seed led DFT to a highest saddle or a product over 0.1 eV lower in 8 of 28 repeated cases (by up to 1.19 eV), and to another sort of outcome in 3. On bare oxides alone, it found a lower one in 4 of 7. "], "members": [{"member": "BBr₃", "note": "No reliable value was found."}, {"member": "HBr", "note": "F* + HBr → Br* + HF. H goes to a terminal F of the same Zr atom. Another pose relaxed to a reacted state, so there may be an easier way. In r²SCAN+rVV10 this path's own products lie 0.3 eV above the saddle. Its own record lists a doubt.", "r²SCAN+rVV10": 0.58, "HSE06-D3(BJ)": 0.61, "rev-vdW-DF2": 0.53, "RPBE": 0.31, "ωB97M-V": 0.69}, {"member": "SiBr₄", "note": "F* + SiBr₄ → Br* + SiFBr₃. Si goes to a terminal F that isn't bonded to that Zr atom. Its own record lists a doubt.", "r²SCAN+rVV10": 0.77, "HSE06-D3(BJ)": 0.84, "rev-vdW-DF2": 0.85, "RPBE": 1.17, "ωB97M-V": 0.81}, {"member": "TiBr₄", "note": "F* + TiBr₄ → Br* + TiFBr₃. Ti goes to a terminal F of the same Zr atom. The Ti–F bond is already made at the path's start, and its forming may have a barrier. In r²SCAN+rVV10 this path's own products lie 0.8 eV above the saddle. Its path's highest saddle is another motion's."}], "agreement": {"margin": 0.03, "all methods but RPBE": {"on_each_member's_sign": {"agree": 2, "disagree": 0}, "on_each_pair's_order": {"agree": 1, "disagree": 0}}, "all methods": {"on_each_member's_sign": {"agree": 2, "disagree": 0}, "on_each_pair's_order": {"agree": 1, "disagree": 0}}, "HSE06-D3(BJ) against r²SCAN+rVV10": {"on_each_member's_sign": {"agree": 2, "disagree": 0}, "on_each_pair's_order": {"agree": 1, "disagree": 0}, "mean_difference": 0.05, "mean_absolute_difference_as_percent_of_the_mean_size": 7.4, "mean_absolute_difference_in_changes_between_members_as_percent_of_their_mean_size": 21.1}, "rev-vdW-DF2 against r²SCAN+rVV10": {"on_each_member's_sign": {"agree": 2, "disagree": 0}, "on_each_pair's_order": {"agree": 1, "disagree": 0}, "mean_difference": 0.015, "mean_absolute_difference_as_percent_of_the_mean_size": 9.6, "mean_absolute_difference_in_changes_between_members_as_percent_of_their_mean_size": 68.4}, "ωB97M-V against r²SCAN+rVV10": {"on_each_member's_sign": {"agree": 2, "disagree": 0}, "on_each_pair's_order": {"agree": 1, "disagree": 0}, "mean_difference": 0.075, "mean_absolute_difference_as_percent_of_the_mean_size": 11.1, "mean_absolute_difference_in_changes_between_members_as_percent_of_their_mean_size": 36.8}, "RPBE against r²SCAN+rVV10": {"on_each_member's_sign": {"agree": 2, "disagree": 0}, "on_each_pair's_order": {"agree": 1, "disagree": 0}, "mean_difference": 0.065, "mean_absolute_difference_as_percent_of_the_mean_size": 49.6, "mean_absolute_difference_in_changes_between_members_as_percent_of_their_mean_size": 352.6}}}, {"quantity": "the largest rise on the whole way from the reactants to the products, any desorption included, in eV", "methods_and_checks": ["A model of a step in thermal atomic layer etching. Materials and reagents are varied systematically, so this pair needn't be a known or workable etch. A star marks what is bound to the surface. Each gas is the one written molecule, though some would condense or form dimers, as those of Al and Ga do strongly. Plane-wave PAW DFT on slabs in the DFT code, with no zero-point terms. A learned potential proposed the structures, r²SCAN+rVV10 converged them, and any other method is a single point on those. This sort missed our check against the temperatures at which chlorosilanes begin to exchange Cl for F on fluoride powders, which tests only an order. Over 14 cases, the path's highest point over the free reagent in r²SCAN+rVV10 put 16 of 22 like pairs (73%) in the measured order, where the mark was 75% and chance gives 50%. No other reagent or sort of surface was tested. Si(CH₃)₄, which doesn't react, lay above SiCl₄ on 5 of the 5 fluorides that have both values, where the mark was 5 of 6. No single step's measured barrier was found. RPBE has no dispersion term, so can put a state that dispersion binds, as it does a large adsorbed molecule, far too high. The methods' agreement is therefore also counted without it. A search with twice the effort and another seed led DFT to a highest saddle or a product over 0.1 eV lower in 8 of 28 repeated cases (by up to 1.19 eV), and to another sort of outcome in 3. On bare oxides alone, it found a lower one in 4 of 7. "], "members": [{"member": "BBr₃", "note": "No reliable value was found."}, {"member": "HBr", "note": "F* + HBr → Br* + HF. H goes to a terminal F of the same Zr atom. Another pose relaxed to a reacted state, so there may be an easier way. In r²SCAN+rVV10 this path's own products lie 0.3 eV above the saddle. In r²SCAN+rVV10 it is the leaving molecule's desorption (with any later settling of the surface), after the exchange, from the most strongly bound state that a separate search found, into which no path was calculated. Along the path alone it's 0.88 eV. Its own record lists a doubt.", "r²SCAN+rVV10": 0.99, "HSE06-D3(BJ)": 0.81, "rev-vdW-DF2": 0.75, "RPBE": 0.57, "ωB97M-V": 0.87}, {"member": "SiBr₄", "note": "F* + SiBr₄ → Br* + SiFBr₃. Si goes to a terminal F that isn't bonded to that Zr atom. Its own record lists a doubt.", "r²SCAN+rVV10": 0.77, "HSE06-D3(BJ)": 0.84, "rev-vdW-DF2": 0.85, "RPBE": 1.88, "ωB97M-V": 0.81}, {"member": "TiBr₄", "note": "F* + TiBr₄ → Br* + TiFBr₃. Ti goes to a terminal F of the same Zr atom. The Ti–F bond is already made at the path's start, and its forming may have a barrier. In r²SCAN+rVV10 this path's own products lie 0.8 eV above the saddle. Its path's highest saddle is another motion's. In r²SCAN+rVV10 it is the leaving molecule's desorption (with any later settling of the surface), after the exchange, from the most strongly bound state that a separate search found, into which no path was calculated. Along the path alone it's 0.97 eV. Its own record lists a doubt.", "r²SCAN+rVV10": 1.09, "HSE06-D3(BJ)": 1.02, "rev-vdW-DF2": 0.66, "RPBE": 1.1, "ωB97M-V": 1.02}], "agreement": {"margin": 0.03, "all methods but RPBE": {"on_each_member's_sign": {"agree": 3, "disagree": 0}, "on_each_pair's_order": {"agree": 0, "disagree": 3}}, "all methods": {"on_each_member's_sign": {"agree": 3, "disagree": 0}, "on_each_pair's_order": {"agree": 0, "disagree": 3}}, "HSE06-D3(BJ) against r²SCAN+rVV10": {"on_each_member's_sign": {"agree": 3, "disagree": 0}, "on_each_pair's_order": {"agree": 2, "disagree": 0, "too_close_to_tell": 1}, "mean_difference": -0.06, "mean_absolute_difference_as_percent_of_the_mean_size": 11.2, "mean_absolute_difference_in_changes_between_members_as_percent_of_their_mean_size": 78.1}, "rev-vdW-DF2 against r²SCAN+rVV10": {"on_each_member's_sign": {"agree": 3, "disagree": 0}, "on_each_pair's_order": {"agree": 0, "disagree": 3}, "mean_difference": -0.197, "mean_absolute_difference_as_percent_of_the_mean_size": 26.3, "mean_absolute_difference_in_changes_between_members_as_percent_of_their_mean_size": 159.4}, "ωB97M-V against r²SCAN+rVV10": {"on_each_member's_sign": {"agree": 3, "disagree": 0}, "on_each_pair's_order": {"agree": 3, "disagree": 0}, "mean_difference": -0.05, "mean_absolute_difference_as_percent_of_the_mean_size": 8.1, "mean_absolute_difference_in_changes_between_members_as_percent_of_their_mean_size": 50.0}, "RPBE against r²SCAN+rVV10": {"on_each_member's_sign": {"agree": 3, "disagree": 0}, "on_each_pair's_order": {"agree": 1, "disagree": 2}, "mean_difference": 0.233, "mean_absolute_difference_as_percent_of_the_mean_size": 54.0, "mean_absolute_difference_in_changes_between_members_as_percent_of_their_mean_size": 478.1}}}, {"quantity": "the saddle's energy from the gas, in eV", "methods_and_checks": ["A model of a step in thermal atomic layer etching. Materials and reagents are varied systematically, so this pair needn't be a known or workable etch. A star marks what is bound to the surface. Each gas is the one written molecule, though some would condense or form dimers, as those of Al and Ga do strongly. Plane-wave PAW DFT on slabs in the DFT code, with no zero-point terms. A learned potential proposed the structures, r²SCAN+rVV10 converged them, and any other method is a single point on those. This sort missed our check against the temperatures at which chlorosilanes begin to exchange Cl for F on fluoride powders, which tests only an order. Over 14 cases, the path's highest point over the free reagent in r²SCAN+rVV10 put 16 of 22 like pairs (73%) in the measured order, where the mark was 75% and chance gives 50%. No other reagent or sort of surface was tested. Si(CH₃)₄, which doesn't react, lay above SiCl₄ on 5 of the 5 fluorides that have both values, where the mark was 5 of 6. No single step's measured barrier was found. RPBE has no dispersion term, so can put a state that dispersion binds, as it does a large adsorbed molecule, far too high. The methods' agreement is therefore also counted without it. A search with twice the effort and another seed led DFT to a highest saddle or a product over 0.1 eV lower in 8 of 28 repeated cases (by up to 1.19 eV), and to another sort of outcome in 3. On bare oxides alone, it found a lower one in 4 of 7. "]}, {"quantity": "the adsorption energy, in eV", "methods_and_checks": ["A model of a step in thermal atomic layer etching. Materials and reagents are varied systematically, so this pair needn't be a known or workable etch. A star marks what is bound to the surface. Each gas is the one written molecule, though some would condense or form dimers, as those of Al and Ga do strongly. Plane-wave PAW DFT on slabs in the DFT code, with no zero-point terms. A learned potential proposed the structures, r²SCAN+rVV10 converged them, and any other method is a single point on those. This sort missed our check against the temperatures at which chlorosilanes begin to exchange Cl for F on fluoride powders, which tests only an order. Over 14 cases, the path's highest point over the free reagent in r²SCAN+rVV10 put 16 of 22 like pairs (73%) in the measured order, where the mark was 75% and chance gives 50%. No other reagent or sort of surface was tested. Si(CH₃)₄, which doesn't react, lay above SiCl₄ on 5 of the 5 fluorides that have both values, where the mark was 5 of 6. No single step's measured barrier was found. RPBE has no dispersion term, so can put a state that dispersion binds, as it does a large adsorbed molecule, far too high. The methods' agreement is therefore also counted without it. A search with twice the effort and another seed led DFT to a highest saddle or a product over 0.1 eV lower in 8 of 28 repeated cases (by up to 1.19 eV), and to another sort of outcome in 3. On bare oxides alone, it found a lower one in 4 of 7. "], "members": [{"member": "BBr₃", "note": "F* + BBr₃ → Br* + BFBr₂. The gas is bound as an adduct, by its B to the surface's F. Its own record lists a doubt.", "r²SCAN+rVV10": -0.7, "HSE06-D3(BJ)": -0.66, "rev-vdW-DF2": -0.33, "RPBE": 0.9, "ωB97M-V": -0.69}, {"member": "HBr", "note": "F* + HBr → Br* + HF. Its own record lists a doubt.", "r²SCAN+rVV10": -0.64, "HSE06-D3(BJ)": -0.56, "rev-vdW-DF2": -0.46, "RPBE": 0.25, "ωB97M-V": -0.58}, {"member": "SiBr₄", "note": "F* + SiBr₄ → Br* + SiFBr₃. Its own record lists a doubt.", "r²SCAN+rVV10": -0.58, "HSE06-D3(BJ)": -0.61, "rev-vdW-DF2": -0.35, "RPBE": 0.7, "ωB97M-V": -0.59}, {"member": "TiBr₄", "note": "F* + TiBr₄ → Br* + TiFBr₃. The gas is bound as an adduct, by its Ti to the surface's F. A ligand has all but passed to the surface. Its own record lists a doubt.", "r²SCAN+rVV10": -0.91, "HSE06-D3(BJ)": -0.94, "rev-vdW-DF2": -0.47, "RPBE": 0.9, "ωB97M-V": -0.89}], "agreement": {"margin": 0.03, "all methods but RPBE": {"on_each_member's_sign": {"agree": 4, "disagree": 0}, "on_each_pair's_order": {"agree": 2, "disagree": 2, "too_close_to_tell": 2}}, "all methods": {"on_each_member's_sign": {"agree": 0, "disagree": 4}, "on_each_pair's_order": {"agree": 0, "disagree": 5, "too_close_to_tell": 1}}, "HSE06-D3(BJ) against r²SCAN+rVV10": {"on_each_member's_sign": {"agree": 4, "disagree": 0}, "on_each_pair's_order": {"agree": 5, "disagree": 1}, "mean_difference": 0.015, "mean_absolute_difference_as_percent_of_the_mean_size": 6.4, "mean_absolute_difference_in_changes_between_members_as_percent_of_their_mean_size": 38.1}, "rev-vdW-DF2 against r²SCAN+rVV10": {"on_each_member's_sign": {"agree": 4, "disagree": 0}, "on_each_pair's_order": {"agree": 3, "disagree": 1, "too_close_to_tell": 2}, "mean_difference": 0.305, "mean_absolute_difference_as_percent_of_the_mean_size": 43.1, "mean_absolute_difference_in_changes_between_members_as_percent_of_their_mean_size": 87.6}, "ωB97M-V against r²SCAN+rVV10": {"on_each_member's_sign": {"agree": 4, "disagree": 0}, "on_each_pair's_order": {"agree": 5, "disagree": 0, "too_close_to_tell": 1}, "mean_difference": 0.02, "mean_absolute_difference_as_percent_of_the_mean_size": 3.5, "mean_absolute_difference_in_changes_between_members_as_percent_of_their_mean_size": 21.0}, "RPBE against r²SCAN+rVV10": {"on_each_member's_sign": {"agree": 0, "disagree": 4}, "on_each_pair's_order": {"agree": 1, "disagree": 4, "too_close_to_tell": 1}, "mean_difference": 1.4, "mean_absolute_difference_as_percent_of_the_mean_size": 197.2, "mean_absolute_difference_in_changes_between_members_as_percent_of_their_mean_size": 293.3}}}, {"quantity": "the reaction energy, in eV", "methods_and_checks": ["A model of a step in thermal atomic layer etching. Materials and reagents are varied systematically, so this pair needn't be a known or workable etch. A star marks what is bound to the surface. Each gas is the one written molecule, though some would condense or form dimers, as those of Al and Ga do strongly. Plane-wave PAW DFT on slabs in the DFT code, with no zero-point terms. A learned potential proposed the structures, r²SCAN+rVV10 converged them, and any other method is a single point on those. This sort missed our check against the temperatures at which chlorosilanes begin to exchange Cl for F on fluoride powders, which tests only an order. Over 14 cases, the path's highest point over the free reagent in r²SCAN+rVV10 put 16 of 22 like pairs (73%) in the measured order, where the mark was 75% and chance gives 50%. No other reagent or sort of surface was tested. Si(CH₃)₄, which doesn't react, lay above SiCl₄ on 5 of the 5 fluorides that have both values, where the mark was 5 of 6. No single step's measured barrier was found. RPBE has no dispersion term, so can put a state that dispersion binds, as it does a large adsorbed molecule, far too high. The methods' agreement is therefore also counted without it. A search with twice the effort and another seed led DFT to a highest saddle or a product over 0.1 eV lower in 8 of 28 repeated cases (by up to 1.19 eV), and to another sort of outcome in 3. On bare oxides alone, it found a lower one in 4 of 7. "], "members": [{"member": "BBr₃", "note": "F* + BBr₃ → Br* + BFBr₂. Its own record lists a doubt.", "r²SCAN+rVV10": -0.45, "HSE06-D3(BJ)": -0.47, "rev-vdW-DF2": -0.36, "RPBE": -0.2, "ωB97M-V": -0.43}, {"member": "HBr", "note": "F* + HBr → Br* + HF. Its own record lists a doubt.", "r²SCAN+rVV10": 0.24, "HSE06-D3(BJ)": 0.14, "rev-vdW-DF2": 0.28, "RPBE": 0.42, "ωB97M-V": 0.27}, {"member": "SiBr₄", "note": "F* + SiBr₄ → Br* + SiFBr₃. The surface after is in the lowest form that was found with the ligand on that atom, and not the path's own. Its own record lists a doubt.", "r²SCAN+rVV10": -0.31, "rev-vdW-DF2": -0.2, "RPBE": -0.04, "HSE06-D3(BJ)": -0.27, "ωB97M-V": -0.26}, {"member": "TiBr₄", "note": "F* + TiBr₄ → Br* + TiFBr₃. Its own record lists a doubt.", "r²SCAN+rVV10": 0.07, "HSE06-D3(BJ)": 0.06, "rev-vdW-DF2": 0.1, "RPBE": 0.2, "ωB97M-V": 0.05}], "agreement": {"margin": 0.03, "all methods but RPBE": {"on_each_member's_sign": {"agree": 4, "disagree": 0}, "on_each_pair's_order": {"agree": 6, "disagree": 0}}, "all methods": {"on_each_member's_sign": {"agree": 4, "disagree": 0}, "on_each_pair's_order": {"agree": 6, "disagree": 0}}, "HSE06-D3(BJ) against r²SCAN+rVV10": {"on_each_member's_sign": {"agree": 4, "disagree": 0}, "on_each_pair's_order": {"agree": 6, "disagree": 0}, "mean_difference": -0.0225, "mean_absolute_difference_as_percent_of_the_mean_size": 15.9, "mean_absolute_difference_in_changes_between_members_as_percent_of_their_mean_size": 17.6}, "rev-vdW-DF2 against r²SCAN+rVV10": {"on_each_member's_sign": {"agree": 4, "disagree": 0}, "on_each_pair's_order": {"agree": 6, "disagree": 0}, "mean_difference": 0.0675, "mean_absolute_difference_as_percent_of_the_mean_size": 25.2, "mean_absolute_difference_in_changes_between_members_as_percent_of_their_mean_size": 11.8}, "ωB97M-V against r²SCAN+rVV10": {"on_each_member's_sign": {"agree": 4, "disagree": 0}, "on_each_pair's_order": {"agree": 6, "disagree": 0}, "mean_difference": 0.02, "mean_absolute_difference_as_percent_of_the_mean_size": 11.2, "mean_absolute_difference_in_changes_between_members_as_percent_of_their_mean_size": 9.0}, "RPBE against r²SCAN+rVV10": {"on_each_member's_sign": {"agree": 4, "disagree": 0}, "on_each_pair's_order": {"agree": 6, "disagree": 0}, "mean_difference": 0.208, "mean_absolute_difference_as_percent_of_the_mean_size": 77.6, "mean_absolute_difference_in_changes_between_members_as_percent_of_their_mean_size": 20.0}}}]}